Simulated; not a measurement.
{"formula": "Mg8Ni2In3", "space_group": "Cmmm", "property": "optical response and colour of a metal", "method": {"name": "r²SCAN", "program": "dft", "known_error": "In our tests on 21 metals, its reflectance near 633 nm missed the measured one by 4 percentage points in the median, but by 19 to 28 in copper, TiN and AuAl₂, and in an earlier test by 38 in VN."}, "notes": ["The spectrum is that of independent particles, without local fields or spin–orbit coupling. The free electrons' damping isn't calculated, but taken as 0.1 eV. The transitions between bands are smeared by 0.1 eV, and their lifetimes, which would smooth peaks and dips, are left out.", "A reflectance is a flat surface's at normal incidence, and the colour is that of its mirror reflection in daylight. They and ε are means over polarisations. The film is free-standing and has that mean ε, and the sunlight is AM1.5G. The sphere is far smaller than the wavelength, and a value for a range is a mean over photon energy. The dip is the lowest clear local minimum from 390 to 750 nm, and its place is only rough.", "The lowest plasmon is taken as the first energy at which ε₁ rises through zero with an ε₂ under 2, or under 5 if that zero is sharp. The strongest peak of energy loss can lie far higher. Over 8 eV ε₁ often grazes zero, so the plasmon can be many eV wide, and another zero could have counted. Its energy hasn't been tested against measurement."], "structure": {"cell": {"a": 8.363, "b": 14.03, "c": 4.681}, "sites": [["Mg", "4i", 0, 0.1821, 0], ["Mg", "4i", 0, 0.377, 0], ["Mg", "8q", 0.2162, 0.1447, 0.5], ["Ni", "4j", 0, 0.2842, 0.5], ["In", "2c", 0.5, 0, 0.5], ["In", "4g", 0.1887, 0, 0]], "relaxed_in": "r²SCAN", "starting_structure": "a calculated one from the Alexandria database"}, "values": {"unscreened_plasma_energy_of_free_electrons_eV": 5.06, "least_unscreened_plasma_energy_over_polarisations_eV": 3.66, "polarisation_of_plasmon_and_onset": "along a", "lowest_plasmon_eV": 11.57, "interband_onset_eV": null, "reflectance_percent": {"450 nm": 70, "550 nm": 70, "633 nm": 69, "650 nm": 69}, "permittivity_at_633_nm": {"ε1": -13, "ε2": 24}, "dip_in_reflectance": {"wavelength_nm": 670, "reflectance_percent": 69}, "interband_ε2": {"0.5 eV": 105, "0.75 eV": 67, "1 eV": 43, "1.25 eV": 29, "1.5 eV": 25, "2 eV": 23, "3 eV": 10, "5 eV": 2.4}, "plasmonic_quality_−ε1/ε2_at_633_nm": 0.55, "colour_CIELAB": {"L*": 87, "a*": 0, "b*": 0, "C*": 0}, "sunlight_absorbed_by_an_opaque_piece_percent": 26, "daylight_through_a_10_nm_film_percent": 20, "width_of_hyperbolic_range_eV": 0.0, "absorption_of_a_small_sphere_in_water_um2_per_um3": {"400 to 700 nm": 12, "700 to 1350 nm": 3.5}, "mean_interband_ε2_from_800_to_2500_nm": 49}, "ground_state": {"method": "r²SCAN", "program": "dft", "energy_above_hull_meV_per_atom": 109, "magnetic_order": "none"}, "notes_on_the_results": {"notes": ["The free electrons' plasma energy is 5.06 eV (5.9 along a, 3.7 along b and 5.3 along c). The plasmon is given for light polarised along a, where the crystal conducts best. With the transitions between bands, the lowest plasmon lies at 11.57 eV, where that polarisation's ε₁ rises through zero and ε₂, with the free electrons' part, is 0.31.", "For light polarised along a, the ε₂ of the transitions between bands is already over 1 at 0.3 eV, the lowest energy that is looked at, so no onset is given. A clear window, in which it stays under 1 just above the plasmon, is looked for only where the plasmon lies under 5 eV.", "At 633 nm, by axis, ε is −19 + 17i along a, −9.4 + 25i along b and −11 + 30i along c. Depending on the polarisation, it reflects 76% along a, 65% along b and 67% along c, a contrast of 11 points.", "The absorption of a small sphere of it in water has no strong, clear peak between 0.5 and 5 eV, but rises to 184 μm² per μm³ by 5 eV. The sphere's plasmon needs ε₁ near −3.5 and a small ε₂."]}, "run_times": {"this_property": ["r²SCAN single point with independent-particle optics (13 atoms, 224 k-points, 112-point k-mesh for the optics, 169 bands, k·p interpolation between the k-points): 3.5 min on 4 vCPUs (Intel Xeon)."]}}